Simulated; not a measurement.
{"subject": "Diffusion of one Mg adatom at a B step (with a triangular microfacet) of Ni(111)", "series": ["Adatoms at a B step (with a triangular microfacet) of Ni(111), in which the adatom changes", "Mg adatoms at a B step (with a triangular microfacet) of metals' close-packed faces, in which the substrate's metal changes"], "substrate": "The cell has Ni₉₆ and one adatom, in 10.05 × 11.79 Å at 90°, and is 24.6 Å high. It was cut from the fcc crystal (a = 3.554 Å in RPBE), with close-packed rows along x, and its lowest 48 atoms are held. The slab is the vicinal (3 3 2) face, whose straight steps have no kinks and lie only five or six rows apart. In RPBE the slab's moments of over 0.3 μB are all parallel. The clean slab was relaxed in each semilocal method, also from one random shake, which found nothing lower by over 0.02 eV. No other reconstruction was tried, whatever the real face does.", "method": {"RPBE": "Plane-wave PAW in the DFT code, with a cutoff of 420 eV (the middle of a smooth one), 3 × 3 k-points centred on Γ, Gaussian smearing of 0.15 eV extrapolated to zero, and a dipole correction. Spin is collinear, with a free moment. Each site and saddle is converged to 0.03 eV/Å on DFT's own forces, and each saddle's DFT curvature along its path is negative or nearly zero, unless a doubt says otherwise. Forces had an SCF tolerance of 1e-6 eV an atom, which is looser than the default. Each energy had the default, and the program's search for lower electronic states. In a magnetic slab that search keeps the order of the slab's moments.", "r²SCAN+rVV10": "Converged in the same way at its own lattice constant (-2.5%), with a cutoff of 510 eV. RPBE's points didn't give its barriers, so it had a search of its own, from those paths.", "search": "The learned potential PET-OMat-S v1.0.0, corrected to this case's 37 RPBE points, proposed the structures. From 17 unlike places it found 5 sites and traced 4 paths between sites, and 1 exchange with one surface atom, of which DFT followed the lowest if it came within about 0.6 eV of the hops. Every energy here is DFT's, but which sites a saddle joins, and the stability of each point in other directions, rest on that corrected potential.", "left_out": "The energies have no zero-point or thermal part, and no spin–orbit coupling. The cell is neutral, and the surface has no defects but those named."}, "known_errors": ["Against 5 measured barriers along steps, r²SCAN+rVV10's median error is 35% (0.27 eV), and against 10 measured Ehrlich–Schwoebel barriers it is 0.15 eV (120% of their mean size), with 0.68 eV the worst. PBEsol's are 39% and 136%, and RPBE's 30% and 98%. Always guessing the median measured value would err by 18% and 0.05 eV (44%), so both miss our marks. It was noticed afterwards that one measured descent probably counts from a trap at the step's brink. Counted so, r²SCAN+rVV10's median error falls to 0.10 eV (85%), which still misses. Real steps have kinks, at which descent can be easier. On flat faces, mostly of metals, r²SCAN+rVV10's barriers have a median error of 26% against 87 measurements, which misses our mark of 20%.", "Against 26 measured adsorption energies of metal atoms, nearly all on metals, r²SCAN+rVV10's median error is 26% (0.53 eV; always guessing the measured median gives 15%), and it binds too strongly in 21. That misses our mark of 10%.", "A harder search from other starts, begun on another potential, was made for 7 random cases of this sort (1 slower one had not ended, and may do worse). It changed none of 27 barriers by over 0.03 eV, and 1 more had a value in only one of the searches. Rearranged structures are only met by chance, and it met one over 0.1 eV below the usual search's lowest in none of those cases.", "In 4 random cases at steps, one more layer with a finer k-mesh and more vacuum changed barriers by a mean of 0.02 eV (4% of their mean size) and at most 0.05 eV, and adsorption energies by a mean of 0.01 eV (1% or less of their mean size) and at most 0.01 eV. It changed one case's Ehrlich–Schwoebel barriers by more, from +0.09 to -0.06 eV by a hop, and from -0.07 to -0.16 by exchange. Wider terraces weren't tried. "], "meanings": "An adsorption energy is from the clean slab and the free atom, and is negative where the atom binds. The terrace's hop runs along the step, between the first and second rows behind the edge's own. A barrier for descending counts from the lowest site at the brink, or from the terrace's if the brink has none. An Ehrlich–Schwoebel barrier is the descent's saddle less that of the terrace's hop. In an exchange the adatom takes the place of an atom of the edge, and pushes it out to the step's foot. Exchange on the terrace and along the foot isn't covered, though on some (100) faces it is the terrace's easier move.", "energies_eV": {"barrier for hopping on the terrace": {"RPBE": 0.033, "r²SCAN+rVV10": 0.052}, "barrier for hopping along the step's foot": {"RPBE": 0.159, "r²SCAN+rVV10": 0.161}, "barrier for descending by a hop": {"RPBE": 0.503, "r²SCAN+rVV10": 0.522}, "Ehrlich–Schwoebel barrier, by a hop": {"RPBE": 0.516}, "barrier for descending by exchange": {"RPBE": 0.488}, "Ehrlich–Schwoebel barrier, by exchange": {"RPBE": 0.501}, "energy at the step's foot, from the terrace": {"RPBE": -0.506}, "adsorption energy at the step's foot": {"RPBE": -2.262, "r²SCAN+rVV10": -2.883}}, "rates_per_second": {"about": "At 25, 100, 250 and 400 °C, for crossing one copy of that saddle from the site that its barrier counts from, by transition-state theory with no tunnelling or recrossing. Every method takes RPBE's prefactors, which treat the adatom alone, on a held slab, as a quantum harmonic oscillator. The prefactors haven't been checked against measurements, and an error of 0.1 eV in a barrier changes a rate 49-fold at 25 °C and 5.6-fold at 400 °C.", "hopping on the terrace": {"prefactor": "2.0e12, 2.0e12, 2.0e12, 2.0e12 (from vibrations of 2.6, 2.8 and 7.4 THz at the site, and 3.6 and 7.5 THz across the saddle)", "RPBE": "5.5e11, 7.1e11, 9.5e11, 1.1e12", "r²SCAN+rVV10": "2.6e11, 3.9e11, 6.2e11, 8.0e11"}, "hopping along the step's foot": {"prefactor": "2.5e12, 2.5e12, 2.5e12, 2.5e12 (from vibrations of 3.1, 5.2 and 7.1 THz at the site, and 6.2 and 7.3 THz across the saddle)", "RPBE": "5.1e9, 1.8e10, 7.3e10, 1.6e11", "r²SCAN+rVV10": "4.7e9, 1.7e10, 7.0e10, 1.6e11"}, "descending by a hop": {"prefactor": "2.1e12, 2.1e12, 2.0e12, 2.0e12 (from vibrations of 1.6, 3.4 and 7.4 THz at the site, and 3.1 and 6.3 THz across the saddle)", "RPBE": "6.5e3, 3.3e5, 2.9e7, 3.5e8", "r²SCAN+rVV10": "3.1e3, 1.8e5, 1.9e7, 2.5e8"}, "descending by exchange": {"prefactor": "2.0e12, 2.0e12, 2.0e12, 2.0e12 (assumed to be that for hopping on the terrace, so these rates may be tenfold off or more)", "RPBE": "1.1e4, 5.1e5, 3.9e7, 4.4e8", "r²SCAN+rVV10": "1.2e2, 1.4e4, 3.0e6, 5.9e7"}}, "sites_and_saddles_in_RPBE": {"terrace site": {"nearest_neighbours_A": "2 Ni at 2.54, 1 Ni at 2.55", "distance_beyond_the_edge's_row_A": -3.58, "height_over_the_edge's_row_A": 2.13, "most_displaced_atom_of_the_slab": "Ni, by 0.03 Å", "adatom's_Bader_charge_e": 1.1, "adatom's_Hirshfeld_moment_muB_along_the_top_layer's": 0.03, "change_in_the_work_function_eV": -0.71, "atoms_around_the_adatom_A": "Mg 0.00 0.00 0.00; Ni -1.28 -0.34 -2.17; Ni 1.28 -0.34 -2.17; Ni 0.00 1.82 -1.79; Ni 0.00 -2.46 -2.49; Ni -2.51 1.78 -1.76; Ni 2.51 1.78 -1.76; Ni 0.00 0.74 -4.04"}, "saddle on the terrace": {"energy_over_the_terrace_site_eV": 0.033, "nearest_neighbours_A": "1 Ni at 2.47, 1 Ni at 2.48, 1 Ni at 2.92", "distance_beyond_the_edge's_row_A": -3.18, "height_over_the_edge's_row_A": 2.13, "most_displaced_atom_of_the_slab": "Ni, by 0.07 Å", "adatom's_Bader_charge_e": 1.09, "adatom's_Hirshfeld_moment_muB_along_the_top_layer's": 0.04, "change_in_the_work_function_eV": -0.71, "adatom's_rough_share_of_the_motion_along_the_path": 0.99, "atoms_around_the_adatom_A": "Mg 0.00 0.00 0.00; Ni 0.61 -0.75 -2.28; Ni -0.69 1.44 -1.89; Ni 1.83 1.38 -1.81; Ni -1.91 -0.72 -2.17; Ni 0.59 3.50 -1.53; Ni 3.11 -0.72 -2.21; Ni -0.66 -2.86 -2.58; Ni -3.19 1.40 -1.84; Ni -0.67 0.35 -4.11"}, "site at the brink": {"energy_over_the_terrace_site_eV": 0.046, "nearest_neighbours_A": "2 Ni at 2.50, 1 Ni at 2.70", "distance_beyond_the_edge's_row_A": -1.7, "height_over_the_edge's_row_A": 2.11, "most_displaced_atom_of_the_slab": "Ni, by 0.06 Å", "adatom's_Bader_charge_e": 1.07, "adatom's_Hirshfeld_moment_muB_along_the_top_layer's": 0.04, "change_in_the_work_function_eV": -0.71, "atoms_around_the_adatom_A": "Mg 0.00 0.00 0.00; Ni 1.29 -0.06 -2.13; Ni -1.30 -0.06 -2.13; Ni 0.00 2.04 -1.77; Ni 0.00 -2.16 -2.43; Ni 2.50 2.04 -1.76; Ni -2.51 2.04 -1.76; Ni 0.00 1.07 -3.98; Ni 2.51 -2.18 -2.46; Ni -2.52 -2.18 -2.46"}, "saddle of the descent by a hop": {"energy_over_the_terrace_site_eV": 0.549, "nearest_neighbours_A": "2 Ni at 2.53", "distance_beyond_the_edge's_row_A": 1.09, "height_over_the_edge's_row_A": 1.9, "most_displaced_atom_of_the_slab": "Ni, by 0.02 Å", "adatom's_Bader_charge_e": 0.85, "adatom's_Hirshfeld_moment_muB_along_the_top_layer's": 0.04, "change_in_the_work_function_eV": -0.63, "adatom's_rough_share_of_the_motion_along_the_path": 0.97, "atoms_around_the_adatom_A": "Mg 0.00 0.00 0.00; Ni 1.27 -0.73 -2.06; Ni -1.27 -0.73 -2.06; Ni 0.00 -2.82 -2.36; Ni 0.00 0.45 -3.80; Ni 3.76 -0.73 -2.04; Ni -3.76 -0.73 -2.04"}, "saddle of the descent by exchange": {"energy_over_the_terrace_site_eV": 0.534, "nearest_neighbours_A": "1 Ni at 2.52, 1 Ni at 2.54, 1 Ni at 2.56, 1 Ni at 2.79, 1 Ni at 2.80", "distance_beyond_the_edge's_row_A": -0.43, "height_over_the_edge's_row_A": 1.37, "most_displaced_atom_of_the_slab": "Ni, by 1.63 Å, with its neighbours 1 Ni at 2.32, 1 Ni at 2.39, 1 Ni at 2.45, 1 Mg at 2.52, 1 Ni at 2.63 Å", "adatom's_Bader_charge_e": 1.27, "adatom's_Hirshfeld_moment_muB_along_the_top_layer's": -0.06, "change_in_the_work_function_eV": -0.43, "adatom's_rough_share_of_the_motion_along_the_path": 0.26, "atoms_around_the_adatom_A": "Mg 0.00 0.00 0.00; Ni 0.28 2.26 -1.09; Ni -1.27 -1.50 -1.61; Ni 1.33 -1.49 -1.61; Ni -2.41 0.67 -1.23; Ni 2.40 0.72 -1.25; Ni 0.04 -0.32 -3.38; Ni -1.20 1.84 -3.00; Ni 1.32 1.83 -3.12; Ni 0.03 -3.56 -1.95"}, "site at the step's foot": {"energy_over_the_terrace_site_eV": -0.506, "nearest_neighbours_A": "2 Ni at 2.59, 1 Ni at 2.63, 2 Ni at 2.72", "distance_beyond_the_edge's_row_A": 2.41, "height_over_the_edge's_row_A": 0.18, "most_displaced_atom_of_the_slab": "Ni, by 0.04 Å", "adatom's_Bader_charge_e": 1.28, "adatom's_Hirshfeld_moment_muB_along_the_top_layer's": -0.06, "change_in_the_work_function_eV": -0.35, "atoms_around_the_adatom_A": "Mg 0.00 0.00 0.00; Ni 1.27 1.00 -2.03; Ni -1.27 1.00 -2.03; Ni 0.00 -1.16 -2.36; Ni -1.25 -2.35 -0.56; Ni 1.25 -2.35 -0.56; Ni 0.00 3.08 -1.61; Ni 2.51 -1.14 -2.32; Ni -2.51 -1.14 -2.32"}, "saddle along the step's foot": {"energy_over_the_terrace_site_eV": -0.347, "nearest_neighbours_A": "1 Ni at 2.40, 1 Ni at 2.49, 2 Ni at 2.84", "distance_beyond_the_edge's_row_A": 2.37, "height_over_the_edge's_row_A": 0.19, "most_displaced_atom_of_the_slab": "Ni, by 0.16 Å", "adatom's_Bader_charge_e": 1.28, "adatom's_Hirshfeld_moment_muB_along_the_top_layer's": -0.06, "change_in_the_work_function_eV": -0.36, "adatom's_rough_share_of_the_motion_along_the_path": 0.98, "atoms_around_the_adatom_A": "Mg 0.00 0.00 0.00; Ni 0.00 1.10 -2.14; Ni 0.00 -2.43 -0.56; Ni 1.24 -1.10 -2.30; Ni -1.24 -1.10 -2.30; Ni 2.50 1.01 -1.98; Ni -2.50 1.01 -1.98; Ni 2.49 -2.30 -0.56; Ni -2.49 -2.30 -0.56; Ni 1.26 3.14 -1.63; Ni -1.27 3.14 -1.63"}}, "clean_surface": {"work_function_eV": {"RPBE": 4.65, "r²SCAN+rVV10": 4.72}, "largest_Hirshfeld_moment_of_an_atom_muB": {"RPBE": 0.78, "r²SCAN+rVV10": 0.9}}, "free_atom": {"moment_muB": {"RPBE": 0.0, "r²SCAN+rVV10": 0.0}}, "run_times": ["r²SCAN+rVV10 relaxation of a bulk metal in the DFT code (1 atoms): 9 s on 8 vCPUs (AMD EPYC).", "r²SCAN+rVV10 relaxation of a clean slab (96 atoms): 1,199 s on 16 vCPUs (AMD EPYC).", "RPBE relaxation of a bulk metal in the DFT code (1 atoms): 8 s on 8 vCPUs (AMD EPYC).", "RPBE relaxation of a clean slab, 2 runs (96 atoms): 97 to 498 s each on 16 vCPUs (AMD EPYC).", "search for sites and paths on the learned potential PET-OMat-S v1.0.0 (97 atoms): 209 s on 8 vCPUs (AMD EPYC).", "RPBE single points that steer the search in the DFT code, 9 runs (97 atoms): 11 to 25 s each on one H100.", "search for sites and paths on the learned potential PET-OMat-S v1.0.0, corrected to the DFT points so far, 11 runs (97 atoms): 194 to 434 s each on 8 vCPUs (AMD EPYC, Intel Xeon).", "RPBE points that settle a minimum, and its search for lower states, in the DFT code, 5 runs (97 atoms): 30 to 51 s each on one H100.", "RPBE points that settle a saddle, and its search for lower states, in the DFT code, 5 runs (97 atoms): 36 to 61 s each on one H100.", "RPBE single point of a clean slab, with the search for lower states, in the DFT code (96 atoms): 333 s on 16 vCPUs (AMD EPYC).", "RPBE states of a free atom in the DFT code (1 atoms): 7 s on 8 vCPUs (AMD EPYC).", "RPBE single points for the adatom's vibrations in the DFT code, 6 runs (97 atoms): 32 to 49 s each on one H100.", "r²SCAN+rVV10 single point of a clean slab, with the search for lower states, in the DFT code (96 atoms): 935 s on 16 vCPUs (AMD EPYC).", "r²SCAN+rVV10 states of a free atom in the DFT code (1 atoms): 47 s on 8 vCPUs (AMD EPYC).", "r²SCAN+rVV10 points that settle a minimum, and its search for lower states, in the DFT code, 4 runs (97 atoms): 61 to 141 s each on one H100.", "r²SCAN+rVV10 points that settle a saddle, and its search for lower states, in the DFT code, 5 runs (97 atoms): 65 to 92 s each on one H100.", "r²SCAN+rVV10 single points that steer the search in the DFT code, 2 runs (97 atoms): 28 to 34 s each on one H100."]}